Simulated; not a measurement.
{"formula": "NbGeSb", "space_group": "P4/nmm", "property": "orbital make-up of the electronic states", "method": {"name": "r²SCAN, with Löwdin's projections of the states", "program": "our DFT code", "known_error": "In our tests on 61 crystals, our DFT code and VASP agreed within 0.05 eV on a centre and 1 point on a share nine times in ten, but another choice of orbitals often changes a share by 10 to 60% of itself, and typically moves a centre by 0.1 eV, or by 0.3 for an early metal's d and 0.7 for a metal's p."}, "notes": ["Our DFT code projects the states on free atoms' orbitals, made orthogonal by Löwdin's method, and our own script averages over energy, so counts and shares are approximate.", "A shell's centre is the mean energy of the middle 80% of its filled states, over all its element's atoms, and its marks are the means around their 10% and 90% points. Its count includes its share of the bonds, so a formally empty shell has one too.", "Energies are from the Fermi level, and states are counted down to −17 eV. A shell may have gaps between its marks, so its centre is a mean and needn't be a level. Weight in a distant band can pull a mark far out, and the centre too.", "Densities of states are of both spins, and are converged to about 5%, except beside narrow peaks and in dips. Those at the Fermi level are averaged over about 0.1 eV, so beside a steep edge they take in its tail.", "The rest of the states lies in shells that aren't named, such as most elements' outer s, or in no orbital, as between the atoms. Most metals' empty p shells aren't projected on, so their neighbours' counts and shares take in part of that weight.", "These states are calculated without spin–orbit coupling, which would split Sb 5p."], "structure": {"origin_choice": 2, "cell": {"a": 3.731, "c": 8.243}, "sites": [["Nb", "2c", 0.25, 0.25, 0.2455], ["Ge", "2a", 0.75, 0.25, 0], ["Sb", "2c", 0.25, 0.25, 0.6133]], "relaxed_in": "r²SCAN", "starting_structure": "a calculated one from the Materials Project"}, "values": {"filled_shells": {"Nb 4d": {"electrons_per_atom": 4.5, "centre_eV": -2.69, "lower_mark_eV": -7.2, "upper_mark_eV": -0.8}, "Ge 4s": {"electrons_per_atom": 1.3, "centre_eV": -9.36, "lower_mark_eV": -12.3, "upper_mark_eV": -4.8}, "Ge 4p": {"electrons_per_atom": 2.7, "centre_eV": -4.13, "lower_mark_eV": null, "upper_mark_eV": -1.8}, "Sb 5s": {"electrons_per_atom": 1.5, "centre_eV": -10.01, "lower_mark_eV": -12.0, "upper_mark_eV": -6.1}, "Sb 5p": {"electrons_per_atom": 3.3, "centre_eV": -3.7, "lower_mark_eV": -7.1, "upper_mark_eV": -1.7}}, "states_at_the_fermi_level_per_eV_per_atom": 0.23, "mean_states_per_eV_per_atom_in_ranges_from_the_fermi_level": {"−1.5 to 0 eV": 0.31, "−0.3 to 0 eV": 0.24, "0 to 0.3 eV": 0.25, "0 to 1.5 eV": 0.47}, "shares_at_the_fermi_level_percent": {"Nb 4d": 67, "Sb 5p": 16, "Ge 4p": 10, "Ge 4s": 2, "Sb 5s": 1, "the rest": 3}, "states_at_the_fermi_level_per_eV_per_atom_of_its_element": {"Nb 4d": 0.47, "Ge 4s": 0.017, "Ge 4p": 0.069, "Sb 5s": 0.008, "Sb 5p": 0.11}}, "ground_state": {"method": "r²SCAN", "program": "our DFT code", "energy_above_hull_meV_per_atom": 0, "magnetic_order": "none"}, "notes_on_the_results": {"notes": ["Part of Ge 4p lies far down, among the s bands, which pull its lower mark down to −9.6 eV, so that isn't given as a value.", "Within 1.5 eV of the Fermi level the density of states, per eV and atom and averaged over about 0.1 eV, is highest (0.97) at the upper end of that range. Within 1.5 eV of the Fermi level it is lowest (0.21) at +0.35 eV."]}, "run_times": {"this_property": ["Our DFT code, r²SCAN single point with density of states (6 atoms, 500 k-points, 2,592-point k-mesh for the density of states): 37 s on 4 vCPUs (AMD EPYC)."]}}